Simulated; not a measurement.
{"formula": "LaNiPdSi2", "space_group": "I-4m2", "property": "surface energy and work function", "of": {"face": "(1 0 1)", "terminations": ["La, with Ni at 0.97 Å beneath it as cut", "Pd, with Si at 0.48 Å beneath it as cut"]}, "method": {"name": "r²SCAN on a slab", "program": "dft", "known_error": "In our r²SCAN tests, work functions were 0.2 eV too low on average and up to 0.7 (37 faces of 16 crystals), and five elements' mean surface energies within 21% of measurement; compounds' are untested."}, "notes": ["The slab has no spin, so any moment that Ni would take up at the face is left out.", "The surface stress is rough: in our test on one face of a metal, it went from 0.8 to 1.9 N/m with the mesh and the thickness.", "The cut breaks 17.8 La–Si (3.22 Å), 13.4 La–Pd (3.23 Å), 8.9 Ni–Pd (2.97 Å), 4.5 La–Ni (3.23 Å), 4.5 Ni–Si (2.42 Å) and 4.5 Pd–Si (2.42 Å) bonds per nm², for the two new faces together.", "The slab's two sides differ, so its energy and stress are their means, and any pair of numbers is in the order of the terminations.", "The slab is bare and stoichiometric. A learned potential (PET-OMat) chose its cut and starting positions, from which r²SCAN relaxed it, with its middle held. A reconstruction may have been missed, and no other thickness was tried."], "structure": {"cell": {"a": 4.206, "c": 9.8}, "sites": [["La", "2a", 0, 0, 0], ["Ni", "2c", 0, 0.5, 0.25], ["Pd", "2d", 0, 0.5, 0.75], ["Si", "4e", 0, 0, 0.3731]], "relaxed_in": "r²SCAN", "starting_structure": "a calculated one from the Alexandria database", "slab": {"atoms": 20, "thickness_A": 15.5, "surface_cell": {"a": 4.21, "b": 5.73, "gamma": 111.5}}}, "values": {"mean_surface_energy_J_per_m2": 1.52, "work_function_eV": [1.98, 4.8], "mean_tensile_surface_stress_averaged_over_directions_N_per_m": 1.7, "outer_atoms_move_out_from_slab_middle_A": [{"La": -0.16}, {"Pd": -0.25}]}, "ground_state": {"method": "r²SCAN", "program": "dft", "energy_above_hull_meV_per_atom": 32, "magnetic_order": "none"}, "notes_on_the_results": {"notes": ["Another cut of this face gives 1.49 J/m², as the mean of its two sides."]}, "run_times": {"this_property": ["The learned potential PET-OMat, first guess at the structure, which DFT may not use (5 atoms): 11 s on 4 vCPUs (AMD EPYC).", "The learned potential PET-OMat, screening and relaxations of candidate slabs, 3 runs (at most 112 atoms): from 25 s (1 face) to 2.7 min (13 faces) on 16 vCPUs (AMD EPYC), summing to 3.6 min.", "r²SCAN relaxation in a fixed cell, 6 runs (cell with vacuum): from 39 s (15 atoms, 81 k-points, 5 steps) to 2.0 min (30 atoms, 45 k-points, 5 steps) on 16 vCPUs, summing to 7.0 min.", "r²SCAN single point, 9 runs: from 26 s (20 atoms, 169 k-points, cell with vacuum) to 3.0 min (40 atoms, 70 k-points, cell with vacuum) on 16 vCPUs, summing to 13 min.", "r²SCAN single point, 3 runs (5 atoms): from 1.8 min to 2.9 min (both of those: 2,366 k-points) on 4 vCPUs (Intel Xeon), summing to 6.7 min.", "Together these used 6.7 vCPU-hours.", "These runs were for 6 cuts of its faces together."]}}